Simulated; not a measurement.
{"material": "Co on β-Ga₂O₃(010)", "family": "contacts to zinc oxide and gallium oxide", "design": {"semiconductor": "beta-Ga2O3", "face": "(010)", "contact": "Co"}, "name": "Co on β-Ga₂O₃(010)", "semiconductor": "beta-Ga2O3", "semiconductor_face": "(010)", "contact": "Co", "contact_structure": "hcp", "contact_space_group": "P6_3/mmc", "spin": "parallel moments", "terminating_element": null, "segregated_element": null, "method": "Periodic cells of alternating semiconductor and contact, each with two interfaces and its own orientation of the contact, which takes the strain. The learned potential PET-MAD chose each cell's endings and arrangement. The DFT code then relaxed all but the semiconductor's middle in r²SCAN (PAW, 480 eV). A barrier joins r²SCAN's Fermi level to the bulk's HSE06 band edges through the electrostatic potential in that middle. It and the interface energy are means of the cell's two interfaces. The interface energy is against the bulk semiconductor and the strained contact, whose strain energy is the learned potential's, at the chemical potentials given, which are in the middle of any range that is left free, and against the pure element for any added atoms. That with no reservoir has each cell at the potentials that favour it least, of those that the two crystals allow. A relaxation has settled once its forces are under 0.12 eV/Å and the next step promises under 0.03 eV, or once they are under 0.35 eV/Å and two steps have gained under 0.03 eV.", "check_against_measurements": {"summary": "This method failed its comparison with measurements on such contacts. Against published electron barriers of 28 contacts on ZnO and β-Ga₂O₃, it was 0.57 eV off (root mean square), and 0.28 eV too low on average. The difference between two contacts was 0.75 eV off, which is worse than the 0.25 eV of predicting none, as it makes barriers vary with the metal far more than measured ones do. Compounds and interface energies are unchecked. That comparison came before the search was made to favour stoichiometric faces, and a rerun of most of its cases was still worse than predicting none. The calculated gaps of ZnO and β-Ga₂O₃ are only 2.50 and 4.19 eV, against a measured 3.35 (as quoted in Allen's thesis, University of Canterbury, 2008) and 4.88 (as quoted by Mock et al., Physical Review B 96, 245205, 2017), so hole barriers are probably too low. So these values are this method's, and aren't known to be a real contact's.", "properties": {}}, "notes": ["every interface is clean and at 0 K; the search lets the outer 3 to 4 Å of each crystal mix, which for a reactive metal can take up most or all of the contact, as that may be only 11 Å thick", "the search is short and can miss the lowest arrangement, and the barriers have no image lowering or band bending", "the k-mesh is shifted to leave out the zone's centre, so states at a band's very edge aren't sampled; a negative barrier means that the Fermi level lies in the band, and its size is rough", "in choosing the cells, any more or less O than a stoichiometric face has was priced at whichever end of the semiconductor's range of chemical potentials favours it least", "the learned potential has no spin; in r²SCAN the moments were set parallel and no other order was tried, though the real crystal may be antiferromagnetic or nonmagnetic"], "caution": "Some of these results are doubtful; see the notes after them.", "electron_barrier_eV": 1.13, "hole_barrier_eV": 3.05, "hse06_band_gap_eV": 4.19, "interface_energy_J_per_m2": 2.22, "interface_energy_with_no_reservoir_J_per_m2": 2.22, "values_are": "means over the cells", "cells_without_a_result": 0, "barrier_standard_error_eV": 0.19, "barrier_standard_error_is": "from the 0.27 eV by which such a contact's cells usually scatter", "chemical_potentials_against_the_elements_eV": {"Ga": -2.61, "O": -1.74, "Co": 0.0}, "cells": [{"contact_face": "(10-11)", "contact_strains_percent": [4.5, -2.0], "area_angstrom2": 69.1, "formula": "Co84Ga64O96", "electron_barrier_eV": 1.04, "hole_barrier_eV": 3.14, "interface_energy_J_per_m2": 2.18, "k_mesh": [6, 2, 1], "largest_force_eV_per_angstrom": 0.188, "relaxation_settled": false, "thickest_mixed_layer_angstrom": 0.0, "contact_atoms": 84, "contact_atoms_over_3.6_angstrom_from_the_semiconductors": 58, "structure_from_the_learned_potential": {"lattice_angstrom": [[5.808, 0.0, 0.0], [2.884, 11.902, 0.0], [-0.532, 3.284, 37.151]], "species": ["Co", "Co", "Co", "Co", "Co", "Co", "Co", "Co", "Co", "Co", "Co", "Co", "Co", "Co", "Co", "Co", "Co", "Co", "Co", "Co", "Co", "Co", "Co", "Co", "O", "O", "O", "Ga", "Ga", "Ga", "Ga", "O", "O", "O", "Ga", "O", "O", "O", "Ga", "O", "O", "O", "Ga", "Ga", "O", "O", "O", "Ga", "O", "Ga", "O", "O", "Ga", "Ga", "Ga", "O", "O", "O", "O", "O", "O", "Ga", "Ga", "Ga", "Ga", "Ga", "Ga", "Ga", "O", "O", "O", "O", "O", "O", "Ga", "Ga", "Ga", "Ga", "O", "O", "O", "O", "O", "O", "Ga", "Ga", "Ga", "Ga", "O", "O", "O", "O", "O", "O", "Ga", "Ga", "Ga", "Ga", "O", "O", "O", "O", "O", "O", "Ga", "Ga", "Ga", "Ga", "O", "O", "O", "O", "O", "O", "Ga", "Ga", "Ga", "Ga", "O", "O", "O", "O", "O", "O", "Ga", "Ga", "Ga", "Ga", "O", "O", "O", "O", "O", "O", "Ga", "Ga", "Ga", "Ga", "O", "O", "O", "O", "O", "O", "Ga", "Ga", "Ga", "Ga", "O", "O", "O", "O", "O", "O", "Ga", "Ga", "O", "Ga", "Ga", "O", "O", "O", "O", "O", "O", "O", "Ga", "O", "Ga", "O", "Ga", "O", "O", "Ga", "O", "O", "Ga", "Ga", "O", "Ga", "Ga", "O", "O", "O", "Co", "Co", "Co", "Co", "Co", "Co", "Co", "Co", "Co", "Co", "Co", "Co", "Co", "Co", "Co", "Co", "Co", "Co", "Co", "Co", "Co", "Co", "Co", "Co", "Co", "Co", "Co", "Co", "Co", "Co", "Co", "Co", "Co", "Co", "Co", "Co", "Co", "Co", "Co", "Co", "Co", "Co", "Co", "Co", "Co", "Co", "Co", "Co", "Co", "Co", "Co", "Co", "Co", "Co", "Co", "Co", "Co", "Co", "Co", "Co"], "cartesian_positions_angstrom": [[6.075, 10.673, -16.015], [3.168, 6.726, -15.957], [1.76, 0.889, -15.956], [6.084, 2.775, -15.938], [4.63, 4.799, -15.909], [7.516, 8.722, -15.87], [8.366, 11.145, -15.624], [4.085, 9.084, -15.598], [2.63, 3.236, -15.575], [4.107, 1.174, -15.559], [6.992, 5.152, -15.541], [5.603, 7.196, -15.532], [4.469, 11.076, -14.447], [4.494, 3.166, -14.227], [7.454, 7.151, -14.072], [6.02, 1.129, -14.004], [3.056, 5.148, -13.965], [5.93, 9.088, -13.966], [3.985, 7.488, -13.869], [2.558, 1.504, -13.857], [5.489, 5.433, -13.834], [6.806, 11.27, -13.841], [2.631, 9.522, -13.825], [1.01, 3.406, -13.811], [2.848, 6.592, -12.666], [6.095, 10.175, -12.323], [6.008, 2.072, -12.246], [4.327, 10.967, -12.207], [4.456, 0.923, -12.191], [3.075, 3.798, -12.093], [5.737, 7.666, -12.08], [5.905, 5.806, -12.07], [2.938, 9.758, -11.971], [2.873, 1.917, -11.95], [2.894, 7.113, -10.791], [7.088, 8.026, -10.698], [1.633, 3.844, -10.648], [4.541, 7.875, -10.63], [7.38, 10.016, -10.636], [4.396, 11.853, -10.614], [4.198, 3.988, -10.598], [4.456, 0.035, -10.588], [5.84, 4.78, -10.588], [1.396, 1.85, -10.596], [2.84, 6.04, -9.261], [5.943, 9.824, -9.17], [5.973, 2.007, -9.125], [4.346, 10.777, -9.107], [5.872, 5.877, -9.116], [4.373, 1.101, -9.088], [2.783, 2.061, -9.091], [2.751, 9.88, -9.097], [2.973, 4.091, -9.083], [5.721, 7.814, -9.076], [2.888, 7.016, -7.659], [4.386, 11.843, -7.61], [4.327, 0.042, -7.594], [4.186, 4.021, -7.599], [4.498, 7.894, -7.607], [7.109, 7.999, -7.628], [1.59, 3.904, -7.614], [5.807, 4.87, -7.576], [7.341, 10.008, -7.585], [1.387, 1.88, -7.581], [4.341, 10.819, -6.07], [4.356, 1.082, -6.066], [2.982, 4.08, -6.055], [5.702, 7.834, -6.057], [2.736, 9.928, -6.079], [5.963, 1.973, -6.093], [5.925, 9.829, -6.107], [2.772, 2.07, -6.092], [2.848, 6.012, -6.112], [5.854, 5.909, -6.076], [5.802, 4.873, -4.557], [2.89, 7.029, -4.557], [7.328, 10.013, -4.557], [1.364, 1.888, -4.557], [4.192, 3.996, -4.557], [4.5, 7.906, -4.557], [1.58, 3.888, -4.557], [7.111, 8.013, -4.557], [4.309, 0.045, -4.557], [4.382, 11.857, -4.557], [4.339, 10.824, -3.038], [4.352, 1.078, -3.038], [2.982, 4.062, -3.038], [5.709, 7.839, -3.038], [2.729, 9.947, -3.038], [5.962, 1.955, -3.038], [5.926, 9.839, -3.038], [2.766, 2.062, -3.038], [2.847, 5.996, -3.038], [5.844, 5.906, -3.038], [5.802, 4.873, -1.519], [2.89, 7.029, -1.519], [7.328, 10.013, -1.519], [1.364, 1.888, -1.519], [4.192, 3.996, -1.519], [4.5, 7.906, -1.519], [1.58, 3.888, -1.519], [7.111, 8.013, -1.519], [4.309, 0.045, -1.519], [4.382, 11.857, -1.519], [4.339, 10.824, 0.0], [4.352, 1.078, 0.0], [2.982, 4.062, 0.0], [5.709, 7.839, 0.0], [2.729, 9.947, 0.0], [5.962, 1.955, 0.0], [5.926, 9.839, 0.0], [2.766, 2.062, 0.0], [2.847, 5.996, 0.0], [5.844, 5.906, 0.0], [5.802, 4.873, 1.519], [2.89, 7.029, 1.519], [7.328, 10.013, 1.519], [1.364, 1.888, 1.519], [4.192, 3.996, 1.519], [4.5, 7.906, 1.519], [1.58, 3.888, 1.519], [7.111, 8.013, 1.519], [4.309, 0.045, 1.519], [4.382, 11.857, 1.519], [4.339, 10.824, 3.038], [4.352, 1.078, 3.038], [2.982, 4.062, 3.038], [5.709, 7.839, 3.038], [2.729, 9.947, 3.038], [5.962, 1.955, 3.038], [5.926, 9.839, 3.038], [2.766, 2.062, 3.038], [2.847, 5.996, 3.038], [5.844, 5.906, 3.038], [5.802, 4.873, 4.557], [2.89, 7.029, 4.557], [7.328, 10.013, 4.557], [1.364, 1.888, 4.557], [4.192, 3.996, 4.557], [4.5, 7.906, 4.557], [1.58, 3.888, 4.557], [7.111, 8.013, 4.557], [4.309, 0.045, 4.557], [4.382, 11.857, 4.557], [4.346, 10.854, 6.116], [4.35, 1.084, 6.054], [2.969, 4.077, 6.057], [5.698, 7.844, 6.061], [2.74, 9.962, 6.087], [5.969, 1.94, 6.088], [5.93, 9.856, 6.099], [2.761, 2.054, 6.094], [2.85, 6.011, 6.098], [5.84, 5.911, 6.082], [7.322, 10.045, 7.558], [1.381, 1.864, 7.57], [1.571, 3.892, 7.571], [5.789, 4.851, 7.574], [2.888, 7.082, 7.59], [4.485, 7.977, 7.574], [4.187, 3.947, 7.604], [4.292, 0.08, 7.596], [7.099, 8.037, 7.645], [4.397, 11.817, 7.729], [5.704, 5.922, 9.069], [5.962, 1.967, 9.08], [2.956, 4.106, 9.077], [2.842, 6.005, 9.095], [4.32, 1.176, 9.071], [2.695, 9.983, 9.109], [5.659, 7.842, 9.116], [2.718, 2.109, 9.128], [5.956, 9.83, 9.173], [4.343, 10.745, 9.264], [1.481, 4.039, 10.425], [4.296, 8.1, 10.447], [7.307, 10.19, 10.562], [1.273, 2.16, 10.578], [4.258, 0.148, 10.549], [5.704, 5.031, 10.671], [2.904, 6.895, 10.688], [4.149, 3.887, 10.724], [6.946, 7.684, 10.804], [4.395, 11.262, 11.146], [3.347, 2.548, 12.288], [4.605, 8.327, 12.304], [6.241, 6.581, 12.321], [4.674, 0.518, 12.313], [1.795, 4.446, 12.336], [3.257, 10.366, 12.346], [1.304, 0.807, 12.445], [7.118, 8.767, 12.446], [4.146, 4.823, 12.486], [5.593, 10.697, 12.548], [5.674, 2.783, 12.712], [2.771, 6.777, 12.928], [7.448, 10.662, 14.01], [3.175, 0.8, 14.021], [6.057, 4.778, 14.04], [1.73, 2.717, 14.055], [3.155, 8.771, 14.078], [4.686, 6.713, 14.104], [5.534, 9.132, 14.347], [5.536, 1.151, 14.39], [4.081, 3.178, 14.416], [2.596, 5.062, 14.435], [4.074, 11.128, 14.436], [6.975, 7.182, 14.496], [5.929, 11.033, 15.858], [4.501, 5.058, 15.873], [1.611, 1.105, 15.86], [7.396, 9.074, 15.871], [3.059, 7.04, 15.867], [5.957, 3.086, 15.848], [3.961, 9.454, 16.195], [2.501, 3.481, 16.209], [8.293, 11.434, 16.162], [5.39, 7.499, 16.214], [6.848, 5.486, 16.2], [3.964, 1.517, 16.178], [4.345, 11.352, 17.65], [2.912, 5.396, 17.66], [5.822, 1.423, 17.646], [5.808, 9.378, 17.672], [7.266, 7.402, 17.647], [4.371, 3.406, 17.655], [2.367, 9.785, 17.982], [0.914, 3.839, 17.971], [6.711, 11.759, 17.958], [3.813, 7.812, 17.985], [5.264, 5.83, 17.976], [2.37, 1.833, 17.985], [2.751, 11.684, 19.435], [1.326, 5.756, 19.422], [4.245, 1.736, 19.417], [4.226, 9.703, 19.469], [5.672, 7.72, 19.451], [2.787, 3.75, 19.43], [6.591, 10.104, 19.772], [5.133, 4.177, 19.757], [2.24, 0.163, 19.76], [2.217, 8.13, 19.771], [3.678, 6.149, 19.782], [0.769, 2.196, 19.764]]}, "structure_relaxed_in_r2scan": {"lattice_angstrom": [[5.808, 0.0, 0.0], [2.884, 11.902, 0.0], [-0.108, 3.361, 37.924]], "species": ["Co", "Co", "Co", "Co", "Co", "Co", "Co", "Co", "Co", "Co", "Co", "Co", "Co", "Co", "Co", "Co", "Co", "Co", "Co", "Co", "Co", "Co", "Co", "Co", "O", "O", "O", "Ga", "Ga", "Ga", "Ga", "O", "O", "O", "Ga", "O", "O", "O", "Ga", "O", "O", "O", "Ga", "Ga", "O", "O", "O", "Ga", "O", "Ga", "O", "O", "Ga", "Ga", "Ga", "O", "O", "O", "O", "O", "O", "Ga", "Ga", "Ga", "Ga", "Ga", "Ga", "Ga", "O", "O", "O", "O", "O", "O", "Ga", "Ga", "Ga", "Ga", "O", "O", "O", "O", "O", "O", "Ga", "Ga", "Ga", "Ga", "O", "O", "O", "O", "O", "O", "Ga", "Ga", "Ga", "Ga", "O", "O", "O", "O", "O", "O", "Ga", "Ga", "Ga", "Ga", "O", "O", "O", "O", "O", "O", "Ga", "Ga", "Ga", "Ga", "O", "O", "O", "O", "O", "O", "Ga", "Ga", "Ga", "Ga", "O", "O", "O", "O", "O", "O", "Ga", "Ga", "Ga", "Ga", "O", "O", "O", "O", "O", "O", "Ga", "Ga", "Ga", "Ga", "O", "O", "O", "O", "O", "O", "Ga", "Ga", "O", "Ga", "Ga", "O", "O", "O", "O", "O", "O", "O", "Ga", "O", "Ga", "O", "Ga", "O", "O", "Ga", "O", "O", "Ga", "Ga", "O", "Ga", "Ga", "O", "O", "O", "Co", "Co", "Co", "Co", "Co", "Co", "Co", "Co", "Co", "Co", "Co", "Co", "Co", "Co", "Co", "Co", "Co", "Co", "Co", "Co", "Co", "Co", "Co", "Co", "Co", "Co", "Co", "Co", "Co", "Co", "Co", "Co", "Co", "Co", "Co", "Co", "Co", "Co", "Co", "Co", "Co", "Co", "Co", "Co", "Co", "Co", "Co", "Co", "Co", "Co", "Co", "Co", "Co", "Co", "Co", "Co", "Co", "Co", "Co", "Co"], "cartesian_positions_angstrom": [[5.928, 10.672, -16.193], [2.983, 6.737, -16.055], [1.57, 0.855, -16.155], [5.905, 2.776, -16.061], [4.433, 4.788, -16.027], [7.351, 8.72, -15.949], [8.276, 10.986, -15.892], [4.002, 8.984, -15.84], [2.481, 3.069, -15.771], [3.986, 1.085, -15.838], [6.93, 5.058, -15.752], [5.481, 7.023, -15.793], [4.331, 11.063, -14.565], [4.298, 3.121, -14.358], [7.291, 7.106, -14.118], [5.772, 1.002, -14.21], [2.863, 5.038, -14.06], [5.706, 8.99, -14.152], [3.965, 7.272, -13.998], [2.552, 1.164, -13.918], [5.476, 5.176, -13.877], [6.844, 11.122, -13.985], [2.717, 9.323, -13.827], [0.953, 3.167, -13.848], [2.803, 6.514, -12.595], [5.999, 9.897, -12.085], [5.949, 2.058, -12.189], [4.409, 10.921, -12.218], [4.431, 0.917, -12.178], [3.058, 3.836, -12.055], [5.742, 7.846, -12.009], [5.813, 5.91, -12.161], [2.922, 9.79, -11.989], [2.838, 1.945, -11.987], [2.896, 7.054, -10.791], [7.111, 7.992, -10.607], [1.62, 3.895, -10.647], [4.512, 7.87, -10.578], [7.386, 9.994, -10.628], [4.383, 11.869, -10.63], [4.211, 4.034, -10.595], [4.41, 0.013, -10.587], [5.838, 4.873, -10.658], [1.358, 1.865, -10.641], [2.85, 6.02, -9.226], [5.944, 9.822, -9.091], [5.968, 1.988, -9.124], [4.354, 10.8, -9.128], [5.871, 5.882, -9.119], [4.359, 1.099, -9.104], [2.779, 2.083, -9.094], [2.751, 9.911, -9.077], [2.984, 4.092, -9.084], [5.725, 7.817, -9.062], [2.885, 7.013, -7.655], [4.389, 11.855, -7.61], [4.318, 0.05, -7.596], [4.189, 4.016, -7.583], [4.496, 7.888, -7.585], [7.109, 8.0, -7.58], [1.59, 3.907, -7.601], [5.806, 4.875, -7.592], [7.335, 10.015, -7.586], [1.382, 1.887, -7.6], [4.341, 10.827, -6.083], [4.358, 1.08, -6.075], [2.977, 4.074, -6.068], [5.708, 7.832, -6.067], [2.734, 9.944, -6.067], [5.97, 1.96, -6.083], [5.925, 9.834, -6.079], [2.771, 2.064, -6.073], [2.844, 6.008, -6.098], [5.849, 5.901, -6.071], [5.802, 4.873, -4.557], [2.89, 7.029, -4.557], [7.328, 10.013, -4.557], [1.364, 1.888, -4.557], [4.192, 3.996, -4.557], [4.5, 7.906, -4.557], [1.58, 3.888, -4.557], [7.111, 8.013, -4.557], [4.309, 0.045, -4.557], [4.382, 11.857, -4.557], [4.339, 10.824, -3.038], [4.352, 1.078, -3.038], [2.982, 4.062, -3.038], [5.709, 7.839, -3.038], [2.729, 9.947, -3.038], [5.962, 1.955, -3.038], [5.926, 9.839, -3.038], [2.766, 2.062, -3.038], [2.847, 5.996, -3.038], [5.844, 5.906, -3.038], [5.802, 4.873, -1.519], [2.89, 7.029, -1.519], [7.328, 10.013, -1.519], [1.364, 1.888, -1.519], [4.192, 3.996, -1.519], [4.5, 7.906, -1.519], [1.58, 3.888, -1.519], [7.111, 8.013, -1.519], [4.309, 0.045, -1.519], [4.382, 11.857, -1.519], [4.339, 10.824, 0.0], [4.352, 1.078, 0.0], [2.982, 4.062, 0.0], [5.709, 7.839, 0.0], [2.729, 9.947, 0.0], [5.962, 1.955, 0.0], [5.926, 9.839, 0.0], [2.766, 2.062, 0.0], [2.847, 5.996, 0.0], [5.844, 5.906, 0.0], [5.802, 4.873, 1.519], [2.89, 7.029, 1.519], [7.328, 10.013, 1.519], [1.364, 1.888, 1.519], [4.192, 3.996, 1.519], [4.5, 7.906, 1.519], [1.58, 3.888, 1.519], [7.111, 8.013, 1.519], [4.309, 0.045, 1.519], [4.382, 11.857, 1.519], [4.339, 10.824, 3.038], [4.352, 1.078, 3.038], [2.982, 4.062, 3.038], [5.709, 7.839, 3.038], [2.729, 9.947, 3.038], [5.962, 1.955, 3.038], [5.926, 9.839, 3.038], [2.766, 2.062, 3.038], [2.847, 5.996, 3.038], [5.844, 5.906, 3.038], [5.802, 4.873, 4.557], [2.89, 7.029, 4.557], [7.328, 10.013, 4.557], [1.364, 1.888, 4.557], [4.192, 3.996, 4.557], [4.5, 7.906, 4.557], [1.58, 3.888, 4.557], [7.111, 8.013, 4.557], [4.309, 0.045, 4.557], [4.382, 11.857, 4.557], [4.345, 10.856, 6.124], [4.35, 1.078, 6.073], [2.974, 4.066, 6.082], [5.708, 7.84, 6.074], [2.733, 9.976, 6.065], [5.967, 1.938, 6.068], [5.929, 9.861, 6.054], [2.755, 2.042, 6.073], [2.848, 6.002, 6.086], [5.838, 5.899, 6.075], [7.312, 10.037, 7.546], [1.369, 1.87, 7.567], [1.571, 3.883, 7.577], [5.799, 4.859, 7.59], [2.881, 7.054, 7.608], [4.482, 7.943, 7.562], [4.192, 3.968, 7.61], [4.29, 0.072, 7.599], [7.102, 8.03, 7.582], [4.378, 11.843, 7.699], [5.75, 5.944, 9.071], [5.948, 1.918, 9.078], [2.993, 4.091, 9.126], [2.849, 5.988, 9.112], [4.322, 1.078, 9.142], [2.72, 9.99, 9.058], [5.656, 7.867, 9.116], [2.733, 2.059, 9.131], [5.927, 9.872, 9.09], [4.335, 10.811, 9.269], [1.513, 4.011, 10.469], [4.311, 8.065, 10.476], [7.298, 10.007, 10.492], [1.296, 2.119, 10.539], [4.343, 0.041, 10.645], [5.729, 5.039, 10.662], [2.823, 6.934, 10.702], [4.211, 3.897, 10.673], [7.043, 7.96, 10.568], [4.43, 11.344, 11.078], [3.387, 2.784, 12.333], [4.514, 8.536, 12.31], [6.193, 6.736, 12.468], [4.679, 0.782, 12.358], [1.794, 4.793, 12.401], [3.265, 10.585, 12.478], [1.48, 0.919, 12.542], [7.328, 8.869, 12.635], [4.373, 4.956, 12.682], [5.743, 10.753, 12.598], [5.852, 2.84, 12.839], [2.896, 6.797, 13.052], [7.553, 10.837, 14.271], [3.222, 0.902, 14.233], [6.162, 4.875, 14.318], [1.86, 2.89, 14.254], [3.226, 8.879, 14.319], [4.761, 6.875, 14.372], [5.683, 9.143, 14.431], [5.716, 1.172, 14.507], [4.246, 3.185, 14.541], [2.771, 5.103, 14.636], [4.243, 11.126, 14.533], [7.105, 7.191, 14.674], [6.045, 11.129, 16.175], [4.619, 5.178, 16.197], [1.717, 1.209, 16.154], [7.472, 9.154, 16.182], [3.167, 7.178, 16.199], [6.096, 3.201, 16.147], [4.145, 9.456, 16.447], [2.693, 3.481, 16.466], [8.488, 11.421, 16.424], [5.582, 7.498, 16.514], [7.035, 5.492, 16.488], [4.147, 1.5, 16.411], [4.522, 11.452, 18.075], [3.092, 5.512, 18.069], [5.997, 1.526, 18.032], [5.981, 9.48, 18.083], [7.447, 7.503, 18.094], [4.551, 3.513, 18.038], [2.596, 9.773, 18.327], [1.142, 3.811, 18.334], [6.946, 11.745, 18.319], [4.045, 7.796, 18.371], [5.491, 5.809, 18.365], [2.595, 1.819, 18.308], [2.973, 11.768, 19.955], [1.541, 5.841, 19.938], [4.46, 1.824, 19.889], [4.438, 9.802, 19.976], [5.895, 7.822, 19.992], [3.006, 3.83, 19.914], [6.882, 10.095, 20.228], [5.423, 4.144, 20.207], [2.571, 0.168, 20.22], [2.519, 8.113, 20.249], [3.945, 6.12, 20.256], [1.068, 2.144, 20.203]]}}, {"contact_face": "(10-11)", "contact_strains_percent": [4.6, -2.1], "area_angstrom2": 69.1, "formula": "Co84Ga60O90", "electron_barrier_eV": 1.22, "hole_barrier_eV": 2.97, "interface_energy_J_per_m2": 2.25, "rough_electron_barriers_at_the_semiconductors_upper_and_lower_faces_from_the_field_in_its_middle_eV": [1.17, 1.27], "k_mesh": [6, 2, 1], "largest_force_eV_per_angstrom": 0.26, "relaxation_settled": false, "thickest_mixed_layer_angstrom": 0.0, "contact_atoms": 84, "contact_atoms_over_3.6_angstrom_from_the_semiconductors": 60, "structure_from_the_learned_potential": {"lattice_angstrom": [[5.808, 0.0, 0.0], [2.884, 11.902, 0.0], [0.842, 4.985, 35.649]], "species": ["Co", "Co", "Co", "Co", "Co", "Co", "Co", "Co", "Co", "Co", "Co", "Co", "Co", "Co", "Co", "Co", "Co", "Co", "Co", "Co", "Co", "Co", "Co", "Co", "O", "O", "O", "Ga", "O", "Ga", "Ga", "O", "Ga", "O", "Ga", "O", "Ga", "Ga", "O", "Ga", "O", "O", "O", "O", "O", "O", "O", "O", "O", "O", "Ga", "Ga", "Ga", "Ga", "Ga", "Ga", "Ga", "Ga", "O", "O", "O", "O", "O", "O", "Ga", "Ga", "Ga", "Ga", "O", "O", "O", "O", "O", "O", "Ga", "Ga", "Ga", "Ga", "O", "O", "O", "O", "O", "O", "Ga", "Ga", "Ga", "Ga", "O", "O", "O", "O", "O", "O", "Ga", "Ga", "Ga", "Ga", "O", "O", "O", "O", "O", "O", "Ga", "Ga", "Ga", "Ga", "O", "O", "O", "O", "O", "O", "Ga", "Ga", "Ga", "Ga", "O", "O", "O", "O", "O", "O", "Ga", "Ga", "Ga", "Ga", "O", "O", "O", "O", "O", "O", "Ga", "Ga", "Ga", "Ga", "O", "O", "O", "O", "O", "O", "Ga", "Ga", "Ga", "Ga", "O", "O", "O", "O", "O", "O", "O", "O", "O", "O", "Ga", "O", "Ga", "Ga", "O", "Ga", "O", "Ga", "O", "Ga", "Ga", "O", "Ga", "O", "O", "O", "Co", "Co", "Co", "Co", "Co", "Co", "Co", "Co", "Co", "Co", "Co", "Co", "Co", "Co", "Co", "Co", "Co", "Co", "Co", "Co", "Co", "Co", "Co", "Co", "Co", "Co", "Co", "Co", "Co", "Co", "Co", "Co", "Co", "Co", "Co", "Co", "Co", "Co", "Co", "Co", "Co", "Co", "Co", "Co", "Co", "Co", "Co", "Co", "Co", "Co", "Co", "Co", "Co", "Co", "Co", "Co", "Co", "Co", "Co", "Co"], "cartesian_positions_angstrom": [[1.78, 6.033, -14.417], [4.671, 2.027, -14.406], [3.174, 0.032, -14.411], [6.134, 3.917, -14.391], [3.166, 7.977, -14.395], [4.617, 9.986, -14.383], [5.577, 7.592, -14.155], [8.463, 11.51, -14.098], [4.037, 5.487, -14.086], [2.736, 3.474, -14.066], [6.931, 9.544, -14.048], [1.262, 1.571, -14.035], [5.938, 5.659, -12.876], [2.992, 9.634, -12.715], [7.384, 7.584, -12.571], [3.13, 1.603, -12.522], [4.493, 11.485, -12.517], [4.511, 3.628, -12.473], [4.147, 7.158, -12.41], [5.464, 1.285, -12.374], [2.463, 5.207, -12.315], [1.216, 3.21, -12.295], [6.918, 11.199, -12.298], [5.306, 9.165, -12.301], [4.196, 0.761, -11.104], [1.721, 4.248, -10.737], [4.491, 8.029, -10.688], [5.77, 5.068, -10.7], [4.399, 11.748, -10.643], [7.433, 9.759, -10.575], [2.9, 6.838, -10.564], [4.397, 3.834, -10.537], [1.381, 1.699, -10.544], [7.174, 7.885, -10.527], [4.34, 1.179, -9.232], [2.725, 2.084, -9.151], [3.039, 4.043, -9.139], [4.372, 10.746, -9.128], [5.97, 9.8, -9.128], [5.71, 7.823, -9.1], [5.993, 1.916, -9.098], [5.834, 5.928, -9.088], [2.738, 9.938, -9.075], [2.959, 5.958, -9.002], [4.294, 0.089, -7.719], [4.402, 11.826, -7.628], [1.589, 3.868, -7.626], [4.5, 7.965, -7.596], [4.214, 3.92, -7.595], [7.117, 8.019, -7.585], [5.807, 4.831, -7.595], [7.31, 10.042, -7.571], [1.365, 1.866, -7.551], [2.901, 7.072, -7.537], [4.341, 10.83, -6.072], [4.344, 1.049, -6.108], [2.992, 4.056, -6.069], [5.719, 7.831, -6.059], [2.723, 9.968, -6.09], [5.95, 1.937, -6.083], [5.931, 9.852, -6.093], [2.762, 2.045, -6.096], [2.856, 5.988, -6.072], [5.842, 5.896, -6.097], [5.802, 4.873, -4.557], [2.89, 7.029, -4.557], [7.328, 10.013, -4.557], [1.364, 1.888, -4.557], [4.192, 3.996, -4.557], [4.5, 7.906, -4.557], [1.58, 3.888, -4.557], [7.111, 8.013, -4.557], [4.309, 0.045, -4.557], [4.382, 11.857, -4.557], [4.339, 10.824, -3.038], [4.352, 1.078, -3.038], [2.982, 4.062, -3.038], [5.709, 7.839, -3.038], [2.729, 9.947, -3.038], [5.962, 1.955, -3.038], [5.926, 9.839, -3.038], [2.766, 2.062, -3.038], [2.847, 5.996, -3.038], [5.844, 5.906, -3.038], [5.802, 4.873, -1.519], [2.89, 7.029, -1.519], [7.328, 10.013, -1.519], [1.364, 1.888, -1.519], [4.192, 3.996, -1.519], [4.5, 7.906, -1.519], [1.58, 3.888, -1.519], [7.111, 8.013, -1.519], [4.309, 0.045, -1.519], [4.382, 11.857, -1.519], [4.339, 10.824, 0.0], [4.352, 1.078, 0.0], [2.982, 4.062, 0.0], [5.709, 7.839, 0.0], [2.729, 9.947, 0.0], [5.962, 1.955, 0.0], [5.926, 9.839, 0.0], [2.766, 2.062, 0.0], [2.847, 5.996, 0.0], [5.844, 5.906, 0.0], [5.802, 4.873, 1.519], [2.89, 7.029, 1.519], [7.328, 10.013, 1.519], [1.364, 1.888, 1.519], [4.192, 3.996, 1.519], [4.5, 7.906, 1.519], [1.58, 3.888, 1.519], [7.111, 8.013, 1.519], [4.309, 0.045, 1.519], [4.382, 11.857, 1.519], [4.339, 10.824, 3.038], [4.352, 1.078, 3.038], [2.982, 4.062, 3.038], [5.709, 7.839, 3.038], [2.729, 9.947, 3.038], [5.962, 1.955, 3.038], [5.926, 9.839, 3.038], [2.766, 2.062, 3.038], [2.847, 5.996, 3.038], [5.844, 5.906, 3.038], [5.802, 4.873, 4.557], [2.89, 7.029, 4.557], [7.328, 10.013, 4.557], [1.364, 1.888, 4.557], [4.192, 3.996, 4.557], [4.5, 7.906, 4.557], [1.58, 3.888, 4.557], [7.111, 8.013, 4.557], [4.309, 0.045, 4.557], [4.382, 11.857, 4.557], [4.346, 10.854, 6.108], [4.35, 1.072, 6.073], [2.972, 4.07, 6.059], [5.698, 7.847, 6.069], [2.74, 9.967, 6.084], [5.969, 1.934, 6.09], [5.928, 9.857, 6.097], [2.761, 2.049, 6.094], [2.855, 6.006, 6.097], [5.841, 5.915, 6.071], [5.791, 4.83, 7.536], [7.325, 10.037, 7.552], [1.382, 1.858, 7.571], [2.883, 7.071, 7.594], [1.575, 3.882, 7.585], [4.477, 7.982, 7.594], [4.192, 3.937, 7.595], [7.102, 8.034, 7.628], [4.292, 0.077, 7.629], [4.4, 11.813, 7.72], [5.736, 5.943, 9.002], [5.953, 1.969, 9.074], [2.861, 5.975, 9.088], [2.696, 9.983, 9.099], [2.983, 4.08, 9.099], [2.721, 2.102, 9.128], [5.65, 7.858, 9.139], [4.32, 1.157, 9.13], [5.964, 9.817, 9.149], [4.348, 10.72, 9.233], [1.522, 4.02, 10.53], [7.305, 10.201, 10.544], [4.292, 8.07, 10.534], [5.789, 5.06, 10.562], [1.258, 2.147, 10.575], [4.301, 0.154, 10.643], [2.918, 6.839, 10.698], [4.202, 3.873, 10.685], [6.969, 7.654, 10.739], [4.498, 11.141, 11.106], [1.77, 0.706, 12.297], [3.385, 2.735, 12.3], [7.477, 8.692, 12.297], [6.228, 6.69, 12.314], [3.227, 10.615, 12.373], [4.541, 4.742, 12.408], [4.181, 8.266, 12.47], [5.561, 10.295, 12.517], [4.199, 0.416, 12.516], [1.308, 4.312, 12.569], [5.7, 2.262, 12.714], [2.752, 6.239, 12.874], [7.432, 10.328, 14.035], [1.76, 2.357, 14.048], [5.955, 8.426, 14.065], [4.656, 6.413, 14.085], [0.231, 0.388, 14.098], [3.116, 4.307, 14.155], [4.073, 1.914, 14.38], [5.522, 3.923, 14.392], [2.557, 7.982, 14.39], [5.518, 11.865, 14.408], [4.02, 9.871, 14.403], [6.912, 5.866, 14.414], [5.933, 2.033, 15.867], [1.545, 4.025, 15.907], [2.986, 6.043, 15.844], [4.433, 8.026, 15.882], [5.876, 9.987, 15.897], [4.489, 0.046, 15.897], [3.915, 3.588, 16.216], [5.34, 5.582, 16.19], [6.788, 7.588, 16.169], [2.446, 9.574, 16.189], [3.917, 11.534, 16.207], [2.489, 1.597, 16.19], [5.763, 3.699, 17.67], [1.395, 5.69, 17.646], [2.848, 7.667, 17.657], [4.312, 9.645, 17.683], [5.783, 11.621, 17.682], [4.335, 1.715, 17.664], [3.751, 5.263, 17.965], [5.223, 7.238, 17.964], [6.686, 9.218, 17.991], [8.139, 11.193, 18.001], [0.886, 1.284, 17.976], [2.315, 3.267, 17.982], [5.617, 5.349, 19.44], [7.087, 7.31, 19.459], [2.746, 9.296, 19.478], [4.195, 11.302, 19.457], [2.735, 1.394, 19.431], [4.161, 3.384, 19.457], [3.659, 6.897, 19.75], [5.1, 8.858, 19.764], [6.549, 10.841, 19.804], [5.104, 0.959, 19.739], [0.718, 2.951, 19.78], [2.162, 4.937, 19.75]]}, "structure_relaxed_in_r2scan": {"lattice_angstrom": [[5.808, 0.0, 0.0], [2.884, 11.902, 0.0], [0.94, 5.517, 36.506]], "species": ["Co", "Co", "Co", "Co", "Co", "Co", "Co", "Co", "Co", "Co", "Co", "Co", "Co", "Co", "Co", "Co", "Co", "Co", "Co", "Co", "Co", "Co", "Co", "Co", "O", "O", "O", "Ga", "O", "Ga", "Ga", "O", "Ga", "O", "Ga", "O", "Ga", "Ga", "O", "Ga", "O", "O", "O", "O", "O", "O", "O", "O", "O", "O", "Ga", "Ga", "Ga", "Ga", "Ga", "Ga", "Ga", "Ga", "O", "O", "O", "O", "O", "O", "Ga", "Ga", "Ga", "Ga", "O", "O", "O", "O", "O", "O", "Ga", "Ga", "Ga", "Ga", "O", "O", "O", "O", "O", "O", "Ga", "Ga", "Ga", "Ga", "O", "O", "O", "O", "O", "O", "Ga", "Ga", "Ga", "Ga", "O", "O", "O", "O", "O", "O", "Ga", "Ga", "Ga", "Ga", "O", "O", "O", "O", "O", "O", "Ga", "Ga", "Ga", "Ga", "O", "O", "O", "O", "O", "O", "Ga", "Ga", "Ga", "Ga", "O", "O", "O", "O", "O", "O", "Ga", "Ga", "Ga", "Ga", "O", "O", "O", "O", "O", "O", "Ga", "Ga", "Ga", "Ga", "O", "O", "O", "O", "O", "O", "O", "O", "O", "O", "Ga", "O", "Ga", "Ga", "O", "Ga", "O", "Ga", "O", "Ga", "Ga", "O", "Ga", "O", "O", "O", "Co", "Co", "Co", "Co", "Co", "Co", "Co", "Co", "Co", "Co", "Co", "Co", "Co", "Co", "Co", "Co", "Co", "Co", "Co", "Co", "Co", "Co", "Co", "Co", "Co", "Co", "Co", "Co", "Co", "Co", "Co", "Co", "Co", "Co", "Co", "Co", "Co", "Co", "Co", "Co", "Co", "Co", "Co", "Co", "Co", "Co", "Co", "Co", "Co", "Co", "Co", "Co", "Co", "Co", "Co", "Co", "Co", "Co", "Co", "Co"], "cartesian_positions_angstrom": [[1.689, 5.759, -14.77], [4.585, 1.791, -14.647], [3.158, -0.237, -14.526], [6.068, 3.664, -14.517], [3.171, 7.68, -14.517], [4.577, 9.739, -14.655], [5.658, 7.429, -14.472], [8.611, 11.371, -14.346], [4.216, 5.376, -14.448], [2.811, 3.421, -14.37], [7.169, 9.355, -14.389], [1.38, 1.414, -14.296], [5.977, 5.493, -12.951], [3.08, 9.44, -12.785], [7.272, 7.503, -12.654], [3.16, 1.495, -12.662], [4.43, 11.5, -12.574], [4.389, 3.611, -12.479], [4.474, 7.28, -12.466], [5.632, 1.505, -12.536], [2.72, 5.483, -12.664], [1.461, 3.303, -12.479], [7.241, 11.231, -12.438], [5.676, 9.425, -12.629], [4.373, 0.819, -11.136], [1.585, 3.888, -10.465], [4.382, 7.952, -10.588], [5.868, 4.986, -10.675], [4.444, 11.888, -10.658], [7.344, 9.818, -10.535], [2.849, 6.868, -10.618], [4.335, 3.916, -10.562], [1.415, 1.876, -10.457], [7.129, 7.945, -10.487], [4.377, 1.122, -9.268], [2.783, 2.042, -9.075], [3.045, 4.035, -9.128], [4.36, 10.847, -9.167], [5.938, 9.847, -9.134], [5.657, 7.827, -9.133], [5.993, 1.902, -9.031], [5.838, 5.928, -9.088], [2.718, 10.032, -9.1], [2.867, 5.935, -9.05], [4.32, 0.066, -7.706], [4.387, 11.843, -7.604], [1.599, 3.875, -7.554], [4.488, 7.929, -7.588], [4.212, 3.968, -7.574], [7.114, 8.034, -7.581], [5.821, 4.849, -7.597], [7.311, 10.036, -7.573], [1.382, 1.876, -7.523], [2.881, 7.041, -7.581], [4.339, 10.827, -6.081], [4.348, 1.04, -6.123], [2.99, 4.059, -6.079], [5.713, 7.838, -6.081], [2.718, 9.976, -6.078], [5.953, 1.917, -6.053], [5.931, 9.854, -6.072], [2.769, 2.037, -6.06], [2.851, 5.993, -6.071], [5.847, 5.91, -6.081], [5.802, 4.873, -4.557], [2.89, 7.029, -4.557], [7.328, 10.013, -4.557], [1.364, 1.888, -4.557], [4.192, 3.996, -4.557], [4.5, 7.906, -4.557], [1.58, 3.888, -4.557], [7.111, 8.013, -4.557], [4.309, 0.045, -4.557], [4.382, 11.857, -4.557], [4.339, 10.824, -3.038], [4.352, 1.078, -3.038], [2.982, 4.062, -3.038], [5.709, 7.839, -3.038], [2.729, 9.947, -3.038], [5.962, 1.955, -3.038], [5.926, 9.839, -3.038], [2.766, 2.062, -3.038], [2.847, 5.996, -3.038], [5.844, 5.906, -3.038], [5.802, 4.873, -1.519], [2.89, 7.029, -1.519], [7.328, 10.013, -1.519], [1.364, 1.888, -1.519], [4.192, 3.996, -1.519], [4.5, 7.906, -1.519], [1.58, 3.888, -1.519], [7.111, 8.013, -1.519], [4.309, 0.045, -1.519], [4.382, 11.857, -1.519], [4.339, 10.824, 0.0], [4.352, 1.078, 0.0], [2.982, 4.062, 0.0], [5.709, 7.839, 0.0], [2.729, 9.947, 0.0], [5.962, 1.955, 0.0], [5.926, 9.839, 0.0], [2.766, 2.062, 0.0], [2.847, 5.996, 0.0], [5.844, 5.906, 0.0], [5.802, 4.873, 1.519], [2.89, 7.029, 1.519], [7.328, 10.013, 1.519], [1.364, 1.888, 1.519], [4.192, 3.996, 1.519], [4.5, 7.906, 1.519], [1.58, 3.888, 1.519], [7.111, 8.013, 1.519], [4.309, 0.045, 1.519], [4.382, 11.857, 1.519], [4.339, 10.824, 3.038], [4.352, 1.078, 3.038], [2.982, 4.062, 3.038], [5.709, 7.839, 3.038], [2.729, 9.947, 3.038], [5.962, 1.955, 3.038], [5.926, 9.839, 3.038], [2.766, 2.062, 3.038], [2.847, 5.996, 3.038], [5.844, 5.906, 3.038], [5.802, 4.873, 4.557], [2.89, 7.029, 4.557], [7.328, 10.013, 4.557], [1.364, 1.888, 4.557], [4.192, 3.996, 4.557], [4.5, 7.906, 4.557], [1.58, 3.888, 4.557], [7.111, 8.013, 4.557], [4.309, 0.045, 4.557], [4.382, 11.857, 4.557], [4.34, 10.862, 6.128], [4.349, 1.075, 6.079], [2.977, 4.071, 6.079], [5.7, 7.852, 6.087], [2.73, 9.983, 6.071], [5.964, 1.936, 6.064], [5.926, 9.869, 6.065], [2.756, 2.048, 6.073], [2.844, 6.001, 6.086], [5.842, 5.922, 6.063], [5.807, 4.865, 7.567], [7.308, 10.03, 7.544], [1.37, 1.872, 7.554], [2.874, 7.06, 7.602], [1.574, 3.882, 7.559], [4.478, 7.953, 7.586], [4.204, 3.973, 7.589], [7.097, 8.036, 7.579], [4.296, 0.065, 7.607], [4.357, 11.837, 7.713], [5.778, 5.958, 9.041], [5.959, 1.916, 9.066], [2.85, 5.978, 9.088], [2.694, 9.993, 9.066], [3.017, 4.082, 9.123], [2.728, 2.064, 9.093], [5.642, 7.872, 9.154], [4.322, 1.094, 9.146], [5.918, 9.865, 9.098], [4.318, 10.779, 9.272], [1.535, 3.985, 10.464], [7.256, 10.094, 10.487], [4.308, 8.044, 10.548], [5.793, 5.015, 10.603], [1.325, 2.11, 10.502], [4.289, 0.085, 10.654], [2.835, 6.906, 10.686], [4.264, 3.862, 10.645], [7.033, 7.902, 10.575], [4.379, 11.197, 11.105], [1.576, 0.803, 12.421], [3.189, 2.699, 12.428], [7.334, 8.725, 12.454], [6.074, 6.603, 12.511], [3.126, 10.521, 12.504], [4.29, 4.852, 12.471], [4.32, 8.373, 12.478], [5.557, 10.516, 12.669], [4.322, 0.498, 12.57], [1.442, 4.53, 12.638], [5.684, 2.571, 12.774], [2.748, 6.514, 12.979], [7.371, 10.592, 14.279], [1.651, 2.616, 14.303], [5.957, 8.577, 14.312], [4.6, 6.603, 14.392], [0.172, 0.624, 14.307], [3.093, 4.55, 14.444], [4.11, 2.184, 14.548], [5.548, 4.228, 14.505], [2.638, 8.269, 14.546], [5.556, 12.151, 14.535], [4.124, 10.133, 14.605], [6.998, 6.188, 14.695], [5.886, 2.333, 16.175], [1.505, 4.282, 16.23], [2.996, 6.296, 16.239], [4.426, 8.262, 16.229], [5.894, 10.273, 16.214], [4.438, 0.355, 16.198], [4.014, 3.839, 16.502], [5.44, 5.805, 16.538], [6.886, 7.824, 16.482], [2.518, 9.825, 16.474], [3.978, 11.797, 16.449], [2.542, 1.885, 16.469], [5.799, 3.981, 18.13], [1.431, 5.984, 18.109], [2.878, 7.978, 18.104], [4.323, 9.953, 18.081], [5.773, 11.935, 18.067], [4.343, 1.996, 18.086], [3.886, 5.521, 18.386], [5.341, 7.495, 18.401], [6.783, 9.468, 18.363], [8.224, 11.466, 18.355], [0.974, 1.56, 18.318], [2.436, 3.553, 18.375], [5.68, 5.635, 20.026], [7.138, 7.626, 20.009], [2.77, 9.608, 19.999], [4.224, 11.636, 19.935], [2.767, 1.69, 19.956], [4.23, 3.665, 19.982], [3.787, 7.188, 20.259], [5.254, 9.187, 20.237], [6.672, 11.164, 20.214], [5.287, 1.271, 20.223], [0.908, 3.219, 20.251], [2.366, 5.222, 20.268]]}}], "notes_on_the_results": {"notes": ["the relaxation of cells 1 and 2 stopped before it had settled, so those values aren't a fully relaxed interface's", "the valence edge is the highest level on the k-mesh, without spin–orbit coupling, so the gap and the hole barrier may be a little over this method's converged values"]}, "run_times": ["structure search with the learned potential PET-MAD, 2 runs (234 to 244 atoms): 1,303 to 1,382 s each on 16 vCPUs (AMD EPYC).", "r²SCAN relaxation, 2 runs (234 to 244 atoms): 3,865 to 4,505 s each on 16 vCPUs (AMD EPYC, Intel Xeon).", "r²SCAN single point (244 atoms): 4,409 s on 60 vCPUs (AMD EPYC).", "r²SCAN single point (234 atoms): 632 s on 60 vCPUs (Intel Xeon)."]}